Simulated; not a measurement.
{"formula": "CeNi5Sn", "space_group": "P6_3/mmc", "property": "a calculation that gave no result", "of": {"calculation": "magnetocrystalline anisotropy", "settings": {"functional": "r2SCAN", "self-consistent": false}}, "method": {"name": "magnetocrystalline anisotropy, for the crystal as relaxed in r²SCAN", "program": "dft"}, "notes": ["The remaining notes are on the crystal's structure and ground state.", "r²SCAN leaves the 4f electron of trivalent Ce at the Fermi level, which can make an insulator a metal. A partly filled 4f shell has several states in r²SCAN, and a calculation can end in one that is up to 0.1 eV per atom above the lowest."], "caution": "The crystal's structure or ground state is in some doubt; see the notes after the results.", "structure": {"cell": {"a": 4.844, "c": 19.552}, "sites": [["Ce", "2a", 0, 0, 0], ["Ce", "2c", "1/3", "2/3", 0.25], ["Ni", "2b", 0, 0, 0.25], ["Ni", "2d", "1/3", "2/3", 0.75], ["Ni", "4f", "1/3", "2/3", 0.5431], ["Ni", "12k", 0.1663, 0.3326, 0.6462], ["Sn", "4f", "1/3", "2/3", 0.0878]], "relaxed_in": "r²SCAN", "starting_structure": "a measured one from the Crystallography Open Database"}, "ground_state": {"method": "r²SCAN", "program": "dft", "energy_above_hull_meV_per_atom": 0, "magnetic_order": "antiferromagnetic"}, "notes_on_the_results": {"notes": ["The anisotropy is not settled, since the spins' response to spin–orbit coupling could not be solved.", "The remaining notes are on the crystal's structure and ground state.", "DFT often gives a metal weak moments that the real one lacks, so this one's may not be real."]}, "run_times": {"this_calculation": ["r²SCAN single point with force-theorem magnetic anisotropy, stopped by an error (56 atoms, 64 k-points, spin-polarised): 23 min on 16 vCPUs (Intel Xeon)."]}}